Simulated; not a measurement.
{"formula": "ZnS", "space_group": "P6_3mc", "property": "point defect", "of": {"defect": "In on Zn's site", "site": ["Zn", "2a", 0, 0, 0]}, "method": {"name": "r²SCAN supercell at one k-point, searched from several starting structures in PBEsol, corrected for its size, and set against HSE06's band edges, with the energies of the states that are stable or nearly so from a larger supercell of 112 atoms", "program": "VASP 6.6.1, with our DFT code for the band edges and the permittivity, and pydefect 0.10.1 for the correction", "known_error": "Twenty donors' levels were 0.15 eV from measured ones on average, but the seven deeper than 0.1 eV were 0.4 off and the worst 1.4; formation energies were 0.5 eV off for Schottky and Frenkel pairs, nearly all in halides, and a like calculation of neutral oxygen vacancies was 0.8 eV off; those tests had no larger supercell."}, "notes": ["Only the nearest neighbours are listed, so longer bonds may be left out. An element's sites are numbered in the order in which the structure lists them. HSE06 often makes so wide a gap too narrow, by a few tenths of an eV or, in the widest, by over 2 eV, so levels may lie further from one edge or both than is given, and one just inside the true gap may be missed. The edges' error also passes into the formation energies of charged states, and of those with a shallow or localised carrier.", "The remaining notes are on the crystal's structure and ground state.", "The gap in r²SCAN is typically 20 to 30% too narrow, by our tests."], "caution": "Some of these results are doubtful; see the notes after them.", "values": {"host_band_gap_eV": 3.4, "stable_charges": [1, 0], "further_charges_may_be_stable": true, "transition_levels": [{"charges": "+1/0", "above_valence_band_eV": null, "below_conduction_band_eV": null}], "formation_energy_with_fermi_level_at_valence_band_top_eV": {"+1": -1.49, "0": null, "-1": 4.66}, "formation_energy_with_fermi_level_in_mid_gap_eV": 0.21, "growth_for_these_energies": {"favours_the_defect": "most", "chemical_potentials_from_elements_at_0_K_eV": {"In": 0.0, "Zn": -0.56}, "in_equilibrium_with": ["solid InS from the Materials Project"]}, "unpaired_electrons": {"+1": 0, "0": 1}}, "structure": {"cell": {"a": 3.809, "c": 12.466}, "sites": [["Zn", "2a", 0, 0, 0], ["Zn", "2b", "1/3", "2/3", 0.2499], ["S", "2a", 0, 0, 0.1871], ["S", "2b", "1/3", "2/3", 0.4375]], "relaxed_in": "r²SCAN", "starting_structure": "a measured one from the Crystallography Open Database"}, "ground_state": {"method": "r²SCAN", "program": "our DFT code", "energy_above_hull_meV_per_atom": 0, "magnetic_order": "none"}, "notes_on_the_results": {"notes": ["Charges from +1 to −1 were calculated, in a supercell of 56 atoms whose images lie 10.1 Å apart. There, at one mean-value k-point, away from Γ, VASP relaxed 22 defect structures with PBEsol, and then, with r²SCAN, the best at each charge that the defect held. A relaxation stops, often at its first step in the second functional, once it is predicted to gain under 4 meV more in the first or 8 meV in the second, and that gain is counted. One that runs out of steps may have up to 50 meV left. The size correction (after Kumagai and Oba) uses a static permittivity of 8.4 to 8.6 by axis. Each of two sites of Zn had its own search through the charges. The numbers here are for the site Zn1, on which the defect costs least in r²SCAN, to within 0.05 eV, at a charge of 0.", "Aligned by the mean electrostatic potential, HSE06's valence-band top lies 0.46 eV below r²SCAN's, and its conduction-band bottom 0.20 eV above r²SCAN's, whose gap is 2.74 eV with the supercell's settings. Unless it is said below, a deep level stays put while those edges move, so its depth changes by that edge's shift.", "With r²SCAN, VASP also relaxed the states that are stable or nearly so in a larger supercell, of 112 atoms whose images lie 13.2 Å apart, and corrected them likewise. That changed their energies by 0.00 eV at +1, 0.00 eV at 0 with the electron trapped and +0.03 eV at −1. The results include those changes, while the structures, the relaxation that follows a capture and any other state's energy are the first cell's. Counting from the valence-band top, the first cell alone gave (+1/0) at 2.72 eV; (0/−1) unsettled at 3.40 eV. Not all of that is settled.", "It isn't known whether the defect can turn negative.", "At a charge of +1, it has 4 S at 2.46 Å, where Zn had 4 S at 2.33 Å. At a charge of 0 the defect has the localised electron. 40% of its orbital is on one In, with 48% in all on four S nearby. The In's 4 bonds to S, of 2.46 Å, lengthen by 0.16 Å.", "At a charge of −1 it or the atoms near it can rearrange, but the best such structure that was found misses being stable by 0.02 eV where it comes nearest: it has 4 S at 2.70 to 2.96 Å and 1 Zn at 3.20 Å, where Zn had 4 S at 2.33 Å, and lies 0.6 Å off the site, and one S atom has moved 1.1 Å away from the defect's site.", "The following capture's numbers are only for information, and aren't settled, since the energy of one of its two charges isn't. At a charge of 0 the defect can capture a hole from the valence-band top, which frees 2.72 eV. The atoms then move, by 2.5 amu^½ Å in mass-weighted distance, and give 0.72 eV to phonons, so the emission peaks at 2.00 eV. Of that relaxation, 0.13 eV is the correction for the cell's size, mostly for the ions' polarisation beyond it. The motion and its forces are only those within the cell. By the forces that set off that motion, the phonons' mean energy is 33 meV, and so the Huang–Rhys factor is 21. That makes the band 0.36 eV wide at half its height in the cold, and 0.48 eV at 300 K. The two states' parabolas cross 1.4 eV up, which is the classical barrier to capture without light. Any error in HSE06's gap passes into these energies.", "The levels on the other site are only for information, and are from r²SCAN's energies in the first supercell, counted from HSE06's valence-band top. On Zn2 it costs as much in mid-gap, and has (+1/0) at 2.75 eV.", "At a charge of 0 the electron is loosely trapped. In our tests such ones came out up to 1.1 eV deeper than in HSE06, so that charge's energy and levels aren't settled.", "These numbers aren't settled, and are only for information. With the Fermi level at the valence-band top, the formation energy came out at 1.23 eV at a charge of 0. A localised carrier's energy is from an orbital of the distorted cell without it, and moves with its band edge from r²SCAN to HSE06. Counted from the valence-band top, the runs put the level (+1/0) at 2.72 eV.", "With the Fermi level less than 1.49 eV above the valence-band top its energy is below zero, so it would form until it had pushed the Fermi level back.", "Another form of this crystal is 1 meV per atom lower, so this one may be unstable to a distortion that this supercell can't hold."]}, "run_times": {"this_property": ["Our DFT code, r²SCAN single point (8 atoms, 72 k-points): 7 s on 4 vCPUs (AMD EPYC).", "Our DFT code, HSE06 single point (8 atoms, 72 k-points): 16 s on 16 vCPUs (AMD EPYC).", "Our DFT code, r²SCAN single point with band energies (8 atoms, 192 k-points, bands at 4 k-points): 6 s on 4 vCPUs (AMD EPYC).", "Our DFT code, r²SCAN DFPT Γ-point phonons, permittivity and Born charges with their ground state (8 atoms, 147 k-points, further k-points of its own for the field's response): 23 s on 16 vCPUs (AMD EPYC).", "pydefect, finite-size charge corrections, 34 runs: 2 to 4 s each on 4 vCPUs (AMD EPYC), summing to 89 s.", "Its runs, timed or not, include those on the perfect crystal, and any on an element, but not those behind its hull of competing phases."]}}